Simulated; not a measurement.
{"formula": "C10H22O2Sn", "space_group": "P-1", "property": "refractive index and optical absorption", "method": {"name": "r²SCAN+rVV10 by independent particles, moved to HSE06's gap, without excitons, local fields, phonons or spin–orbit coupling", "program": "dft", "known_error": "In our tests on 54 crystals with direct gaps over 1.2 eV, it missed the refractive index measured below the gap by 3% on average, while Abbe numbers were about a quarter too high, and absorption near the edge was often only half the measured."}, "notes": ["Local fields would lower the index and the absorption most for light polarised perpendicular to its chains.", "Coordinates of k are in the reciprocal axes of the conventional cell.", "The remaining notes are on the crystal's structure and ground state.", "The gap in r²SCAN+rVV10 is typically 20 to 30% too narrow, by our tests."], "values": {"refractive_index_at_long_wavelengths": 1.66, "electronic_permittivity": 2.75, "refractive_index_at_589_nm": 1.68, "refractive_index_at_589_nm_by_polarisation": {"nearly perpendicular to the ab plane": 1.67, "at 9° from b": 1.67, "nearly perpendicular to the bc plane": 1.71}, "birefringence_at_long_wavelengths": 0.032, "birefringence_at_589_nm": 0.038, "abbe_number": 35, "onset_of_direct_absorption_at_1_per_μm_eV": 4.74, "onset_above_band_gap_eV": 0.33, "onset_of_direct_absorption_at_10_per_μm_eV": 4.78, "direct_absorption_at_589_nm_per_μm": 0, "efficiency_of_an_ideal_solar_cell_0.5_μm_thick_by_direct_absorption_percent": 0.0}, "structure": {"cell": {"a": 6.07, "b": 9.339, "c": 10.991, "alpha": 73.75, "beta": 81.71, "gamma": 84.14}, "sites": [["Sn", "2i", 0.2408, 0.105, 0.4725], ["H", "2i", 0.0025, 0.1338, 0.0061], ["H", "2i", -0.0006, 0.9961, 0.8424], ["H", "2i", 0.1457, 0.5966, 1.0056], ["H", "2i", 0.1554, 0.7147, 0.6562], ["H", "2i", 0.1904, 0.5341, 0.8659], ["H", "2i", 0.2025, 0.6037, 0.3109], ["H", "2i", 0.1916, 0.8148, 0.3971], ["H", "2i", 0.194, 0.3581, 0.196], ["H", "2i", 0.1894, 0.1785, 0.72], ["H", "2i", 0.243, 0.3074, 0.0505], ["H", "2i", 0.189, 0.3263, 0.7908], ["H", "2i", 0.2539, 0.9134, 0.8986], ["H", "2i", 0.251, 0.8483, 0.1532], ["H", "2i", 0.2217, 0.3636, 0.6223], ["H", "2i", 0.2809, 0.1711, 0.195], ["H", "2i", 0.3446, 0.8262, 0.6911], ["H", "2i", 0.3804, 0.6511, 0.8923], ["H", "2i", 0.429, 0.5085, 0.392], ["H", "2i", 0.4003, 0.7132, 0.4901], ["H", "2i", 0.4477, 0.5464, 0.2243], ["H", "2i", 0.4637, 0.9627, 0.1564], ["H", "2i", 0.5239, 0.8159, 0.0817], ["C", "2i", 0.0666, 0.7672, 0.8356], ["C", "2i", 0.0808, 0.8933, 0.8961], ["C", "2i", 0.1667, 0.8102, 0.695], ["C", "2i", 0.1767, 0.2696, 0.1513], ["C", "2i", 0.204, 0.6291, 0.9036], ["C", "2i", 0.2649, 0.2831, 0.7104], ["C", "2i", 0.3846, 0.5913, 0.3053], ["C", "2i", 0.3724, 0.8007, 0.4019], ["C", "2i", 0.4274, 0.8486, 0.1628], ["C", "2i", 0.4824, 0.7414, 0.2889], ["O", "2i", 0.0624, 0.941, 0.6181], ["O", "2i", 0.4508, 0.937, 0.4072]], "relaxed_in": "r²SCAN+rVV10", "starting_structure": "a measured one from the Crystallography Open Database"}, "ground_state": {"method": "r²SCAN+rVV10", "program": "dft", "energy_above_hull_meV_per_atom": 85, "magnetic_order": "none"}, "notes_on_the_results": {"notes": ["Every transition is moved up by 0.67 eV, which makes the least direct gap 4.41 eV, as in HSE06. That is also its band gap.", "The transition across r²SCAN+rVV10's least direct gap, at the zone-boundary point k = (0, 0.5, 0.5), is forbidden or nearly so: its Kane energy 2|p|²/m is under 0.01 eV. The first transition at that point whose mean Kane energy is 1 eV or more lies 0.39 eV higher.", "Direct absorption that is under 1 per μm, but can still matter in a thick piece, begins at the least direct gap of 4.41 eV.", "Some polarisation reaches 1 per μm at 4.72 eV, and at 5.54 eV all of them do, a spread of 0.82 eV. The first polarisation lies at 31° from a and the last at 29° from c, 80° apart.", "Up to 11 eV, the mean ε₂, smoothed, has peaks of 1.0 at 4.9 eV, 1.4 at 5.8 eV and 1.4 at 6.7 eV.", "The onsets share the error of HSE06's gap. In our tests on crystals other than halides to which it gave 4 to 6 eV, HSE06 missed 14 measured band gaps by 0.4 eV on average, nearly always too narrow, and 28 edges of absorption by as much, either way.", "The remaining notes are on the crystal's structure and ground state.", "Its volume ends 5% smaller than in the measured structure from which it began. The calculation leaves out thermal and zero-point expansion."]}, "run_times": {"this_property": ["HSE06 single point with band energies (70 atoms, 12 k-points, bands at 7 k-points): 44 s on 16 vCPUs (AMD EPYC).", "r²SCAN+rVV10 single point with independent-particle optics, 2 runs (70 atoms, 36 k-points): 29 s (1 k-point for the optics, 100 empty bands) and 21 min (154 empty bands) on 16 vCPUs (AMD EPYC).", "Together these used 5.8 vCPU-hours."]}}